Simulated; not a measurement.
{"formula": "Sr2AlSn2", "space_group": "Ibam", "property": "plasma frequency and Fermi velocity", "method": {"name": "r²SCAN", "program": "The DFT code and BoltzTraP2 26.3.1", "known_error": "In our tests on 28 metals, its plasma frequencies missed the measured ones by 13% in the median and were mostly too high, most of all in the magnets Fe and FeSn, at 1.7 and 2.6 times the measured."}, "notes": ["BoltzTraP2 interpolated the bands from 308 irreducible k-points. The sums over the Fermi surface are at 300 K, without spin–orbit coupling. The plasma frequency is Drude's, unscreened. All electrons are taken to have one mean free path λ, which isn't calculated. Correlations that make electrons heavier are left out."], "structure": {"cell": {"a": 7.096, "b": 13.927, "c": 6.74}, "sites": [["Sr", "8j", 0.199, 0.3598, 0], ["Al", "4a", 0, 0, 0.25], ["Sn", "8j", 0.2161, 0.1124, 0]], "relaxed_in": "r²SCAN", "starting_structure": "a calculated one from the Alexandria database"}, "values": {"plasma_frequency_eV": 2.52, "rms_fermi_velocity_1e5_m_per_s": 3.74, "resistivity_times_mean_free_path_1e-16_ohm_m2": 30.7, "lowest_plasma_frequency_eV": 1.37, "highest_plasma_frequency_eV": 3.44, "resistivity_times_mean_free_path_along_best_axis_1e-16_ohm_m2": 16.9, "resistivity_times_mean_free_path_along_worst_axis_1e-16_ohm_m2": 100}, "ground_state": {"method": "r²SCAN", "program": "dft", "energy_above_hull_meV_per_atom": 84, "magnetic_order": "none"}, "notes_on_the_results": {"notes": ["The plasma frequency is 3.44 eV along c, 2.32 along a and 1.37 along b, with a root mean square of 2.52. On their own k-mesh, these sums have 0.58 states per eV and atom at the Fermi level.", "The resistivity times λ is 16.9 × 10⁻¹⁶ Ω m² along c, 35.1 along a and 100 along b, with a harmonic mean of 30.7."]}, "run_times": {"this_property": ["r²SCAN single point with band energies, 5 runs (10 atoms, 128 k-points): from 10 s (bands at 48 k-points) to 28 s (bands at 320 k-points) on 16 vCPUs (Intel Xeon), summing to 98 s.", "BoltzTraP2, band interpolation and Boltzmann transport, 3 runs (10 atoms, 4 bands): from 2 s (48 irreducible k-points) to 3 s (308 irreducible k-points) on 4 vCPUs (AMD EPYC), summing to 7 s.", "Together these used 27 vCPU-minutes."]}}